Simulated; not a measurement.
{"formula": "C26H30Co2N16O6", "space_group": "P-1", "property": "relaxed structure and formation energy", "method": {"name": "r²SCAN+rVV10", "program": "dft", "known_error": "On molecular and organic crystals with hydrogen in our tests, none with a Hubbard U, it put 14 formation energies 0.1 eV per atom below their measured enthalpies, and made volumes 5% too small, on average. Its competing phases and elements may have used any of our builds. Put on one zero, their energies agreed within 0.13 meV per atom in nine of ten, but about one magnetic run in fifty ended in another state."}, "notes": ["The hull is built from a list of measured and predicted phases of these elements, in the same method. Most of those were relaxed by a learned potential and then loosely by DFT, which in a few left the potential's cell as it was.", "In our tests the cohesive energies of 22 transition metals missed by 0.4 eV per atom on average, and a compound carries its elements' errors in proportion.", "The formation energy leaves out zero-point energy, which matters with so much hydrogen.", "An organic compound can lie far above the hull and still keep, since its bonds change only over high barriers.", "The groups are judged by their atoms' distances, and leave out bonds to metals.", "A label such as Co1 counts that element's sites, in the structure's order.", "The formation energy is relative to ferromagnetic fcc Co (lower in r²SCAN+rVV10 than its usual form), graphite, O₂ molecules, N₂ molecules and H₂ molecules.", "Our list of phases has no other structure of this formula, so none was compared.", "r²SCAN makes azides too stable beside N₂. In our tests without dispersion, 11 metal azides all came out below their measured formation enthalpies (Gray and Waddington, 1956, Proc. R. Soc. Lond. A 235, 106), by 0.5 to 1.1 eV for each N₃ group. So an azide can seem stable though the real one would release energy by giving off N₂.", "Without a U, the gap in r²SCAN+rVV10 of a compound with moments on an open d shell can be several times too narrow.", "r²SCAN+rVV10 can choose the wrong magnetic order, or give one to a crystal that really has none."], "caution": "Some of these results are doubtful; see the notes after them.", "structure": {"cell": {"a": 6.299, "b": 11.83, "c": 11.893, "alpha": 113.8, "beta": 92.69, "gamma": 106.19}, "sites": [["Co", "1a", 0, 0, 0], ["Co", "1d", 0.5, 0, 0], ["C", "2i", 0.007, 0.2378, 0.4498], ["C", "2i", 0.1819, 0.9971, 0.611], ["C", "2i", 0.2321, 0.8332, 0.42], ["C", "2i", 0.2211, 0.3079, 0.8228], ["C", "2i", 0.2774, 0.4055, 0.7839], ["C", "2i", 0.3347, 0.1774, 0.9238], ["C", "2i", 0.3406, 0.5382, 0.1356], ["C", "2i", 0.3634, 0.5405, 0.4395], ["C", "2i", 0.3884, 0.6371, 0.098], ["C", "2i", 0.3849, 0.5817, 0.5678], ["C", "2i", 0.39, 0.2852, 0.8824], ["C", "2i", 0.4526, 0.4102, 0.2315], ["C", "2i", 0.4788, 0.4585, 0.3709], ["O", "2i", 0.1353, 0.1383, 0.9382], ["O", "2i", 0.2075, 0.7216, 0.3406], ["O", "2i", 0.4946, 0.1383, 0.9394], ["N", "2i", 0.0907, 0.6568, 0.83], ["N", "2i", 0.1332, 0.8627, 0.5203], ["N", "2i", 0.1333, 0.7674, 0.8575], ["N", "2i", 0.1797, 0.881, 0.8839], ["N", "2i", 0.3045, 0.0781, 0.1305], ["N", "2i", 0.3311, 0.0758, 0.2303], ["N", "2i", 0.362, 0.0758, 0.3264], ["N", "2i", 0.506, 0.5187, 0.1934], ["H", "2i", -0.0055, 0.332, 0.5116], ["H", "2i", 0.0502, 0.7849, 0.6474], ["H", "2i", 0.0257, 0.0139, 0.6372], ["H", "2i", 0.0467, 0.2498, 0.8067], ["H", "2i", 0.1823, 0.2411, 0.4603], ["H", "2i", 0.1541, 0.427, 0.7365], ["H", "2i", 0.1726, 0.4735, 0.1238], ["H", "2i", 0.2598, 0.5741, 0.3932], ["H", "2i", 0.2946, 0.017, 0.6943], ["H", "2i", 0.2548, 0.6546, 0.0536], ["H", "2i", 0.2809, 0.349, 0.1852], ["H", "2i", 0.2618, 0.0626, 0.5705], ["H", "2i", 0.3371, 0.9202, 0.4121], ["H", "2i", 0.2951, 0.6456, 0.621], ["H", "2i", 0.4345, 0.6452, 0.8055]], "relaxed_in": "r²SCAN+rVV10", "before_relaxation": {"source": "a measured one from the Crystallography Open Database", "space_group": "P-1", "cell": {"a": 6.467, "b": 11.792, "c": 12.181, "alpha": 112.28, "beta": 90.94, "gamma": 105.83}, "sites": [["Co", "1a", 0, 0, 0], ["Co", "1d", 0.5, 0, 0], ["C", "2i", 0.0043, 0.2336, 0.4358], ["C", "2i", 0.2012, 0.9934, 0.6112], ["C", "2i", 0.2054, 0.822, 0.4232], ["C", "2i", 0.2356, 0.3167, 0.8274], ["C", "2i", 0.2936, 0.4135, 0.7869], ["C", "2i", 0.337, 0.1804, 0.925], ["C", "2i", 0.3407, 0.543, 0.1473], ["C", "2i", 0.3649, 0.5392, 0.4446], ["C", "2i", 0.3911, 0.6408, 0.1073], ["C", "2i", 0.3919, 0.5804, 0.5686], ["C", "2i", 0.395, 0.2884, 0.8808], ["C", "2i", 0.4401, 0.4101, 0.2407], ["C", "2i", 0.4734, 0.4589, 0.3755], ["O", "2i", 0.1443, 0.1426, 0.9392], ["O", "2i", 0.1596, 0.7126, 0.3485], ["O", "2i", 0.4923, 0.1423, 0.9417], ["N", "2i", 0.1013, 0.6597, 0.838], ["N", "2i", 0.137, 0.8592, 0.5281], ["N", "2i", 0.1427, 0.7694, 0.865], ["N", "2i", 0.1883, 0.8815, 0.8903], ["N", "2i", 0.2897, 0.0681, 0.1264], ["N", "2i", 0.3047, 0.0559, 0.2184], ["N", "2i", 0.3228, 0.0467, 0.3075], ["N", "2i", 0.4971, 0.5172, 0.1985], ["H", "2i", 0.0344, 0.3177, 0.4987], ["H", "2i", 0.0644, 0.7679, 0.6354], ["H", "2i", 0.0746, 0.0213, 0.6278], ["H", "2i", 0.0904, 0.2703, 0.819], ["H", "2i", 0.1376, 0.2132, 0.4201], ["H", "2i", 0.1877, 0.4313, 0.7493], ["H", "2i", 0.1969, 0.4944, 0.1387], ["H", "2i", 0.274, 0.575, 0.409], ["H", "2i", 0.2761, 0.0028, 0.6843], ["H", "2i", 0.2818, 0.6588, 0.0725], ["H", "2i", 0.2896, 0.3597, 0.2111], ["H", "2i", 0.2955, 0.0448, 0.5763], ["H", "2i", 0.313, 0.888, 0.405], ["H", "2i", 0.315, 0.638, 0.616], ["H", "2i", 0.4709, 0.6459, 0.7921]]}}, "values": {"formation_energy_eV_per_atom": -0.112, "energy_above_hull_meV_per_atom": 272, "cohesive_energy_eV_per_atom": 4.79, "band_gap_eV": 0.88, "gap_is_direct": true, "least_direct_gap_eV": 0.88, "density_g_per_cm3": 1.69, "volume_Å3_per_atom": 9.57, "magnetic_order": "ferromagnetic", "kind_of_order_is_decided_in_this_method": false, "net_moment_μB_per_formula_unit": 3.0, "covalent_groups_of_non_metals_per_formula_unit": {"C3H7NO": 2, "C20H16N2O4": 1, "N3": 4}, "dimensions_of_bonding": 2, "is_polar": false, "nearest_neighbours_Å": {"C–H": 1.08, "N–N": 1.15, "C–O": 1.23, "C–N": 1.34, "C–C": 1.37, "Co–O": 2.04}, "neighbours": {"Co1 and Co2": "2 O at 2.04 to 2.05 Å and 4 N at 2.11 to 2.15 Å [CoO₂N₄ octahedron, angles 82 to 98°; more N from 2.85 Å]", "C1 and C2": "3 H at 1.09 Å and 1 N at 1.45 Å", "C3": "1 H at 1.10 Å, 1 O at 1.23 Å and 1 N at 1.34 Å (O–C–N 125°)", "C4, C8, C9 and C10": "1 H at 1.08 Å and 2 C at 1.37 to 1.40 Å (C–C–C 119 to 120°)", "C5 and C7": "1 H at 1.08 Å, 1 N at 1.34 to 1.35 Å and 1 C at 1.37 to 1.38 Å (N–C–C 120°)", "C6": "2 O at 1.26 Å (128° apart) and 1 C at 1.50 Å", "C11 and C13": "3 C at 1.39 to 1.50 Å", "C12": "2 H at 1.09 Å (109° apart), 1 N at 1.49 Å and 1 C at 1.50 Å (N–C–C 112°)", "O1 and O3": "1 C at 1.26 Å and 1 Co at 2.04 to 2.05 Å (C–O–Co 128 to 129°)", "O2": "1 C at 1.23 Å", "N1 and N7": "1 N at 1.15 to 1.16 Å", "N2 and N8": "3 C at 1.34 to 1.49 Å", "N3 and N6": "2 N at 1.15 to 1.20 Å (178 to 179° apart)", "N4 and N5": "1 N at 1.19 to 1.20 Å and 2 Co at 2.11 to 2.15 Å", "H1, H2, H3, H4, H5, H6, H7, H8, H9, H10, H11, H12, H13, H14 and H15": "1 C at 1.08 to 1.10 Å"}, "shortest_distances_of_other_pairs_Å": {"Co–Co": 3.15}, "lowest_mixture_of_other_formulas": [{"formula": "NH4CH2O2N", "space_group": "Ibam", "share_of_atoms": 0.412, "formation_energy_eV_per_atom": -0.731, "structure_is_from": "the Materials Project"}, {"formula": "C3H6N6", "space_group": "P2_1/c", "share_of_atoms": 0.281, "formation_energy_eV_per_atom": -0.23}, {"formula": "C", "share_of_atoms": 0.231}, {"formula": "NH3", "space_group": "P2_13", "share_of_atoms": 0.05, "formation_energy_eV_per_atom": -0.365, "structure_is_from": "the Materials Project"}, {"formula": "Co", "share_of_atoms": 0.025}], "energy_above_that_mixture_meV_per_atom": 272}, "measured": ["Measured at an unlisted temperature: a = 6.467 Å, b = 11.792 Å, c = 12.181 Å, α = 112.28°, β = 90.94° and γ = 105.83° (Inorganic Chemistry, 2011; COD 4325537). The relaxed volume is 6.5% smaller. In the measured cell, the relaxed fractional coordinates put the farthest atom 0.50 Å from its measured place."], "notes_on_the_results": {"notes": ["DFT reaches this structure both by itself and after a learned potential has taken the relaxation's first steps. No distortion of lower symmetry was looked for, except any that an order of spins or orbitals brings, so the crystal may be unstable against one.", "The formula unit of a net moment is C13H15CoN8O3.", "Its volume ends 7% smaller than in the measured structure from which it began. The calculation leaves out thermal and zero-point expansion.", "Through its 2 O and 4 N, each Co shares edges with 2 Co. That count leaves out C.", "The strongest bonds, judged by their lengths, form layers and separate C₃H₇ON groups, and the shortest contact between those is O–H at 2.17 Å. Between atoms other than H it is C–O at 2.88 Å.", "The magnetic order is undecided, since the lowest states are too close to rank with confidence.", "The band gap is direct, at the zone-boundary point k = (0, 0.5, −0.5). Both edges of the gap belong to the minority spin. The conduction bands are as low at a point near k = (0.37, −0.67, 0.44), to within 0.01 eV. Here k is in the reciprocal axes of the conventional cell."]}, "run_times": {"relaxation_and_ground_state": ["The learned potential PET-OMat, first guess at the structure, which DFT may not use (80 atoms): 64 s on 4 vCPUs (AMD EPYC).", "r²SCAN+rVV10 single point, 19 runs: from 14 s (80 atoms, 24 k-points, light settings) to 1.9 min (80 atoms, 96 k-points, spin-polarised) on 16 vCPUs (AMD EPYC), summing to 14 min.", "r²SCAN+rVV10 relaxation, 5 runs (spin-polarised): from 58 s (80 atoms, 36 k-points, 2 steps) to 3.2 min (160 atoms, 30 k-points, 2 steps) on 16 vCPUs (AMD EPYC), summing to 9.9 min.", "r²SCAN+rVV10 single point with band energies, 2 runs (80 atoms, 60 k-points, spin-polarised): 86 s (bands at 37 k-points) and 2.3 min (bands at 101 k-points) on 16 vCPUs (AMD EPYC).", "Together these used 7.4 vCPU-hours."]}}